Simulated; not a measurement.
{"compound": "Zr(C5Me5)(BH4)3", "formula": "C10H27B3Zr", "g_per_mol": 271.0, "ligands_with_charges_guessed_from_their_bond_lengths": {"C5Me5": "Cc1c(C)c(C)[c-](C)c1C, bound by 5 C", "BH4": "[BH4-], bound by 1 B and 3 H"}, "crystal": "The start is a measured structure (at 150 K, Liu et al., 2008, doi:10.1039/b719863a; COD 7003812). As it's used here, it's in P-1 and is made of molecules, with 2 C10H27B3Zr in a primitive cell.", "method": "Plane-wave PAW DFT in VASP 6.6.1, at 520 eV, without spin–orbit coupling. rev-vdW-DF2 relaxed the crystal, with its cell and in its starting symmetry unless a mode at Γ proved clearly unstable, and the free molecule. r²SCAN-D4, r²SCAN+rVV10 and, in all but the dearest crystals, PBE0-D4 are single points on those structures. The compound is taken to stay this crystal and to evaporate whole: melting, other crystal forms, the loss of a ligand and decomposition weren't calculated, so a value doesn't show that it can be sublimed. Each molecule is in a cube that keeps it over 9 Å from its images, with a dipole correction. The crystal's k-mesh is 3×2×2 for its energies, in a primitive cell of 7.0×8.4×13.4 Å. PBE0's exact exchange is cut off at 7 Å in both phases. No larger or smaller molecule was tried in the vapour. Its vibrations weren't calculated, so it has no vapour pressure, and the crystal's stability is untested.", "known_errors": ["In a check against measurements, rev-vdW-DF2 met our marks for enthalpies and temperatures, but missed our mark for changes between like compounds. They're mostly halides, carbonyls, cyclopentadienyls and β-diketonates, with no amide or alkoxide. Some vibrations, single points and gases' shapes were redone after its first scores.", "On 69 measured crystals the enthalpy's mean error was 13% in rev-vdW-DF2, 13% in r²SCAN-D4, 19% in r²SCAN+rVV10 and 11% in PBE0-D4, with biases of +8%, +3%, +17% and +3%. Part of that is the measurements', as two of one compound differ by 13% on average, in the 39 that have several. In rev-vdW-DF2 the change between 92 like pairs was off by 14 kJ/mol (81% of its mean size), with the right sign in 40 of the 53 changes of 10 kJ/mol or more.", "On 29, the kelvins at which a measured pressure is reached were off by 8%, 12%, 8% and 12%, in that order of methods, and the pressures by a mean 1.0, 1.6, 1.0 and 1.7 powers of ten. For the 16 metal-organics, hypothetical packings included, log10 of the calculated pressure over the measured one averaged +1.2, +1.9, +0.1 and +2.4, and 9 M(acac)3's entropies of sublimation were 12 to 20% too high, which r²SCAN+rVV10's high enthalpies offset.", "Hypothetical packings were off by 24% in 25 enthalpies and 15% in 6 temperatures, in rev-vdW-DF2. The worst temperature, ZrBr4's, was off by -44%.", "A second DFT program, our DFT code, repeated 44 early crystals' static energies on the same structures. It differed by a mean 1.5% in r²SCAN+rVV10, but was always lower in rev-vdW-DF2: by 4 to 7% for compounds with carbon, and by up to 18% for halides.", "In small crystals, 680 eV (six tested) or finer grids (five) moved the static energies by 0.6% at most. Another 3 Å on the least vacuum and the mesh's least repeat (eleven) moved them by up to 0.3%, or 2% in SbI3. A larger cell for the vibrations moved six crystals' entropies by up to 1.6%, and their lowest optical modes by up to 7%, but in 39 whose first cell had forces of over 0.04 eV/Å it moved the entropy by up to 6%, and in 17 of those a low mode by 10 to 58%. ", "For a random 30 early molecules of over 35 atoms, a longer search of the gas's shapes, from another seed, gained at most 0.6 kJ/mol (0.3% of the static energy). "], "spin": {"net_unpaired_electrons": "0", "about": "No other spin of the crystal's own molecule was calculated."}, "sublimation": [{"change": "Zr(C5Me5)(BH4)3, crystal → Zr(C5Me5)(BH4)3, gas", "static_energy_kJ_per_mol": {"rev-vdW-DF2": 110.3, "r²SCAN-D4": 88.9, "r²SCAN+rVV10": 104.2, "PBE0-D4": 89.8, "range": "21.4 kJ/mol, 22% of their mean size"}, "enthalpy_at_298_K_kJ_per_mol_guessed_as_2RT_less": {"rev-vdW-DF2": 105.3, "r²SCAN-D4": 83.9, "r²SCAN+rVV10": 99.3, "PBE0-D4": 84.8, "range": "21.4 kJ/mol, 23% of their mean size"}}], "parts_of_the_first_static_energy_kJ_per_mol": {"parting_the_rigid_molecules_in_rev-vdW-DF2": 112.2, "their_relaxing_in_the_gas_in_rev-vdW-DF2": -1.9, "the_D4_term_of_r²SCAN-D4": 55.9, "the_D4_term_of_PBE0-D4": 90.3}, "in_rev-vdW-DF2": {"mean_bonds_Å": {"measured": {"Zr–C": 2.496, "Zr–B": 2.371}, "relaxed_crystal": {"Zr–C": 2.514, "Zr–B": 2.365}, "gas": {"Zr–C": 2.527, "Zr–B": 2.357}}, "crystal": {"density_g_per_cm3": 1.263, "short_contacts_between_molecules_Å": {"B···H": 2.88, "H···H": 2.18, "C···H": 2.9}, "space_group": "P-1", "hall_symbol": "-P 1", "cell_Å_and_degrees": [6.993, 8.352, 13.35, 84.145, 88.799, 66.783], "fractional_sites": "Zr 0.0878 0.8122 0.2518; C 0.6719 0.0712 0.0777; C 0.6173 0.1772 0.3009; C 0.8200 0.6542 0.0889; C 0.7350 0.8276 0.4515; C 0.8574 0.5077 0.3203; C 0.7300 0.9457 0.1712; C 0.7065 0.9938 0.2721; C 0.7935 0.7599 0.1761; C 0.7563 0.8380 0.3395; C 0.8117 0.6933 0.2803; B 0.3020 0.6036 0.1471; B 0.2538 0.7147 0.4120; B 0.1511 0.0662 0.1995; H 0.5036 0.1160 0.0617; H 0.7552 0.0106 0.0117; H 0.7033 0.1887 0.0854; H 0.4466 0.2218 0.3079; H 0.6458 0.2691 0.2435; H 0.6806 0.1879 0.3735; H 0.6739 0.6393 0.0732; H 0.9418 0.5216 0.1044; H 0.8616 0.7161 0.0199; H 0.5808 0.8282 0.4715; H 0.7511 0.9382 0.4834; H 0.8522 0.7058 0.4888; H 0.7109 0.4876 0.3282; H 0.9324 0.4750 0.3955; H 0.9580 0.4136 0.2703; H 0.3825 0.4964 0.0891; H 0.3150 0.6640 0.4973; H 0.1560 0.2053 0.1697; H 0.2079 0.5486 0.2142; H 0.4204 0.6526 0.1899; H 0.1618 0.7378 0.1036; H 0.3861 0.7284 0.3534; H 0.1033 0.8610 0.4059; H 0.1824 0.6148 0.3774; H 0.3232 0.9475 0.2185; H 0.0610 0.0171 0.1364; H 0.0437 0.0755 0.2769"}, "gas": {"Zr(C5Me5)(BH4)3": {"search": "The learned potential OrbMol-v2 relaxed 24 shaken starts, with any groups turned, and no other isomer tried. DFT relaxed the shape that it has in the crystal's start, and the potential's lowest. They ended within 0.3 kJ/mol. One ring was then turned halfway to its next atom and it was relaxed again, which gained under 0.3 kJ/mol, if anything.", "ligand_atoms_at_bonding_distance": "Zr has 3 B and 5 C and 9 H", "dipole_D": 5.56, "structure_Å": "Zr -0.202 0.014 0.969; C 2.024 -2.059 -0.932; C 2.722 1.050 -0.832; C -1.086 -2.340 -1.597; C 0.040 2.672 -1.436; C -2.309 0.577 -1.849; C 1.036 -0.935 -1.019; C 1.350 0.463 -0.974; C -0.354 -1.065 -1.316; C 0.152 1.192 -1.244; C -0.906 0.249 -1.437; B -1.838 -1.556 1.613; B -1.019 2.090 1.730; B 1.639 -0.444 2.365; H 2.409 -2.307 -1.937; H 1.572 -2.972 -0.518; H 2.885 -1.799 -0.301; H 3.189 1.170 -1.825; H 3.380 0.409 -0.230; H 2.698 2.041 -0.358; H -1.114 -2.527 -2.684; H -2.125 -2.306 -1.239; H -0.600 -3.204 -1.123; H 0.109 2.919 -2.510; H 0.841 3.215 -0.917; H -0.919 3.063 -1.067; H -2.382 0.629 -2.950; H -2.635 1.549 -1.451; H -3.024 -0.184 -1.507; H -2.666 -2.410 1.763; H -1.405 3.205 1.942; H 2.675 -0.694 2.914; H -2.202 -0.705 0.766; H -1.527 -0.941 2.633; H -0.779 -2.028 1.132; H -1.014 1.341 2.706; H 0.146 2.094 1.264; H -1.700 1.530 0.838; H 0.679 -0.252 3.111; H 1.308 -1.356 1.572; H 1.740 0.569 1.634"}}}, "run_times": ["r²SCAN single point on a molecule, to choose its spin, in VASP (41 atoms): 57 s on 16 vCPUs (AMD EPYC).", "rev-vdW-DF2 relaxation of a crystal and its cell in VASP (82 atoms): 1,284 s on 16 vCPUs (AMD EPYC).", "single points on a crystal, up to r²SCAN+rVV10, in VASP (82 atoms): 349 s on 16 vCPUs (Intel Xeon).", "single points on a crystal, up to PBE0, in VASP (82 atoms): 2,720 s on 16 vCPUs (Intel Xeon).", "rev-vdW-DF2 single point on a molecule in its crystal's shape, in VASP (41 atoms): 72 s on 16 vCPUs (AMD EPYC).", "a search of a molecule's shapes, with the learned potential OrbMol-v2 (41 atoms): 107 s on 8 vCPUs (AMD EPYC).", "rev-vdW-DF2 relaxation of a molecule in VASP, 3 runs (41 atoms): 641 to 796 s each on 16 vCPUs (AMD EPYC, Intel Xeon).", "single points on a molecule, up to r²SCAN+rVV10, in VASP (41 atoms): 237 s on 16 vCPUs (AMD EPYC).", "single points on a molecule, up to PBE0, in VASP (41 atoms): 204 s on 16 vCPUs (AMD EPYC)."]}